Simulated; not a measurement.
{"material": "amorphous SiO₂/largely crystalline HfO₂ with an oxide layer of 50% La and 50% U", "family": "dipole layers between amorphous silica and largely crystalline hafnia", "design": {"dopant": "U", "codopant": "La", "share": 50}, "added_cations_1e14_per_cm2": {"La": 3.63, "U": 3.63}, "method": "Learned potentials made this structure. NEP89 quenched the two films, and PET-MAD relaxed them, and then, with every mass set to 25 u, melted the middle of the stack at 5000 K, held it at 3200 K for 4.5 ps, cooled it to 1400 K in 9 ps and then to 100 K, and relaxed it. r²SCAN at 500 eV (PAW, Γ point, dipole correction) then relaxed it for up to 12 steps, towards 0.12 eV/Å. Atoms tagged 0 stayed where the potentials put them, and those tagged 2 moved as one body. The undoped stacks' and crystalline oxides' values were calculated beforehand in the DFT code, with the same PAW files. A threshold shift is the vacuum step of a blank, which is the same stack with a layer of HfO₂, less this stack's.", "check_against_measurements": "This method missed its check: for six elements, differences between mean shifts were 0.32 V off, where 0.25 was allowed and predicting no change gives 0.44. That supports a large change's direction, and not its size. The other quantities are unchecked. No measured shift was compared for U.", "limits": "There is no silicon channel, gate metal or fixed charge, and the layer was put at the interface by hand. The potentials have no explicit long-range electrostatics. PET-MAD's energies favour large dipoles more than r²SCAN's do, so it probably exaggerates differences between layers. The slab's free faces can set its gap. The melt's height is fixed by an assumed volume for each oxide, which the added thickness mostly repeats.", "note": "This is one small glass. Its step scatters from glass to glass by 0.6 to 1.2 V, depending on the layer, so only the mean of many is a prediction. A state's shares are as the DFT code divides it among the atoms, and another division would give other shares.", "zero_of_the_shifts": "The blank only adds HfO₂ to HfO₂, which should shift nothing, yet its vacuum step lies 0.26 ± 0.05 V from that of the stack with no layer, for an unknown cause. So the zero of these shifts is unsure by about that much, and those from the blank were mostly more negative than the measured ones.", "threshold_shift_of_all_cells_V": {"mean": -0.339, "standard_error": 0.064, "cells": 125, "mean_from_the_stack_with_no_layer": -0.081}, "r2SCAN": {"vacuum_step_hafnia_less_silica_eV": -1.32, "slab_gap_eV": 1.532, "highest_filled_state_shares": {"O": 0.95, "Si": 0.0, "Hf": 0.05, "U": 0.0, "La": 0.0}, "lowest_empty_state_shares": {"O": 0.12, "Si": 0.0, "Hf": 0.0, "U": 0.87, "La": 0.0}, "threshold_shift_V": -0.094, "largest_force_left_eV_per_angstrom": 1.093, "dopants": {"La": {"effective_coordination_number": 5.65, "oxygen_bond_angstrom": 2.445, "share_of_its_oxygens_on_Si": 0.35, "share_of_its_oxygens_on_Hf": 0.55}, "U": {"effective_coordination_number": 5.03, "oxygen_bond_angstrom": 2.047, "share_of_its_oxygens_on_Si": 0.32, "share_of_its_oxygens_on_Hf": 0.26}}, "Si_O_Si_bridges": 38, "oxygens_on_one_Si": 20, "O_O_bonds": 0}, "structure_from_the_learned_potentials": {"cell_angstrom": [10.5, 10.5, 30.0], "elements": "O O O O O Si Si O Si Si Si O Si Si O O O Si O Si Si O O Si Si Si O O O O O Si O O O O O O O O Si O O O Si O O O O O O O O Si O O O Si Si O Si Si Si O Si O Si O O O O O Hf O O O Hf O Hf O O O O O O O Hf O O O Hf Hf O O O O Hf O O O O O O Hf Hf O Hf O Hf O O Hf O O Hf Hf O O Hf O Hf O Hf O Hf O Hf O O Hf O Hf O O Hf O O O O O O O Hf Hf U O O O O O O O O O O O O La O La U U U O O La La O O O", "tags": "10101100000011110010110100110001001100111010000101011100101101001011011021122222121211221221222121211111111222211122211221121112221212122121121111111111111111111111111111", "positions_angstrom": [[5.834, 7.891, 12.018], [6.463, 9.793, 5.241], [7.684, 9.383, 15.438], [7.145, 3.904, 5.622], [5.422, 8.192, 14.614], [9.51, 0.802, 9.086], [5.062, 9.721, 6.079], [4.737, 3.018, 6.165], [2.286, 0.317, 6.159], [1.471, 7.931, 7.428], [6.609, 5.971, 8.514], [3.157, 4.156, 7.895], [1.559, 7.32, 10.362], [9.804, 7.297, 17.608], [1.086, 7.935, 8.972], [1.745, 2.202, 20.412], [5.326, 6.929, 8.14], [5.747, 4.28, 6.357], [2.589, 0.559, 9.778], [3.699, 2.698, 7.355], [1.503, 10.31, 10.746], [4.374, 1.672, 11.383], [3.79, 0.089, 5.523], [6.764, 2.581, 15.841], [8.681, 3.822, 6.19], [6.807, 9.943, 8.508], [0.014, 10.352, 9.976], [10.166, 8.338, 16.435], [4.597, 8.189, 5.969], [6.177, 4.528, 7.908], [0.676, 4.201, 8.534], [3.596, 1.846, 9.994], [8.748, 3.639, 7.81], [8.982, 10.395, 5.302], [0.599, 6.426, 18.192], [6.64, 6.192, 10.104], [1.889, 9.407, 6.87], [8.011, 6.479, 7.794], [9.758, 2.265, 9.782], [7.866, 0.559, 9.132], [2.177, 4.422, 9.174], [4.516, 2.015, 8.574], [8.659, 0.734, 19.223], [9.978, 0.842, 7.518], [9.97, 1.032, 5.902], [5.452, 10.163, 7.618], [8.366, 7.775, 5.479], [2.622, 3.205, 10.169], [2.732, 6.909, 7.176], [2.028, 8.746, 11.053], [0.962, 0.732, 5.295], [9.31, 8.169, 18.875], [1.481, 0.617, 12.167], [0.626, 5.032, 19.095], [9.45, 2.54, 5.543], [2.49, 1.681, 7.032], [5.771, 5.81, 13.74], [7.912, 9.303, 5.82], [6.845, 7.691, 10.779], [6.548, 8.917, 9.749], [9.066, 6.73, 6.534], [5.153, 7.235, 13.326], [4.341, 6.862, 6.83], [4.889, 5.607, 5.925], [6.083, 9.28, 15.578], [9.337, 5.275, 5.852], [9.721, 3.741, 9.089], [8.357, 7.527, 11.307], [0.046, 7.358, 6.864], [2.342, 5.889, 9.954], [9.26, 4.793, 10.196], [7.828, 9.237, 7.454], [9.528, 9.361, 23.219], [1.224, 5.437, 20.562], [9.515, 2.305, 21.151], [0.141, 0.611, 22.939], [6.86, 7.61, 24.31], [5.709, 2.361, 24.749], [4.269, 2.359, 23.23], [2.9, 9.352, 24.692], [3.588, 9.8, 18.594], [0.456, 5.861, 24.755], [9.332, 9.93, 12.84], [5.709, 5.864, 24.749], [2.917, 0.878, 16.254], [1.651, 2.223, 14.483], [6.861, 4.111, 24.315], [2.899, 5.855, 24.703], [6.688, 7.053, 19.178], [0.142, 4.109, 22.942], [9.526, 2.361, 23.222], [3.246, 0.636, 20.276], [2.863, 0.609, 22.744], [5.389, 4.109, 22.933], [2.9, 2.351, 24.708], [3.57, 7.06, 13.056], [9.527, 5.861, 23.218], [4.238, 2.458, 21.031], [0.457, 2.358, 24.759], [1.471, 10.076, 20.297], [3.627, 3.68, 16.453], [4.042, 9.269, 21.018], [0.981, 7.193, 14.095], [4.6, 0.481, 17.318], [8.428, 3.919, 20.578], [8.918, 5.881, 21.028], [6.969, 5.613, 17.74], [5.39, 7.607, 22.924], [4.272, 5.857, 23.229], [2.866, 7.597, 22.743], [8.148, 2.364, 24.687], [8.219, 7.754, 20.533], [3.686, 1.862, 18.563], [4.483, 4.399, 19.069], [1.609, 7.606, 24.328], [1.607, 4.106, 24.335], [8.117, 4.111, 22.73], [6.668, 9.052, 20.686], [3.478, 5.574, 17.609], [8.116, 0.615, 22.73], [6.857, 0.611, 24.312], [5.589, 2.708, 14.677], [5.563, 2.687, 19.298], [8.148, 9.361, 24.68], [5.167, 8.622, 19.292], [2.014, 4.319, 18.558], [7.464, 0.434, 20.744], [2.864, 4.098, 22.751], [0.458, 9.358, 24.756], [4.274, 9.357, 23.221], [6.919, 2.429, 20.808], [1.609, 0.607, 24.33], [9.2, 9.487, 21.146], [0.145, 7.611, 22.934], [2.98, 4.143, 20.587], [5.709, 9.361, 24.742], [8.149, 5.865, 24.682], [3.711, 7.184, 18.814], [8.119, 7.609, 22.727], [7.136, 4.103, 19.008], [5.271, 5.986, 16.774], [5.387, 0.611, 22.928], [0.181, 1.048, 19.967], [4.973, 4.65, 15.108], [2.078, 5.708, 13.744], [8.683, 6.265, 17.107], [9.843, 4.11, 19.118], [0.418, 4.562, 13.042], [8.882, 7.124, 13.928], [6.168, 1.933, 17.287], [10.38, 0.056, 15.04], [3.838, 5.814, 21.199], [3.41, 4.238, 13.617], [6.829, 4.185, 16.159], [3.043, 5.971, 15.631], [0.462, 1.236, 17.964], [8.158, 1.886, 15.495], [3.706, 1.541, 13.513], [5.234, 0.144, 15.32], [2.122, 7.723, 20.554], [1.829, 2.455, 16.652], [9.675, 8.812, 14.337], [9.281, 5.751, 12.087], [0.628, 3.792, 16.418], [0.456, 6.762, 11.425], [8.949, 0.28, 17.017], [10.293, 1.76, 13.332], [5.789, 9.153, 17.25], [8.177, 4.486, 12.785], [5.672, 0.518, 19.488]]}, "structure_after_r2SCAN": {"cell_angstrom": [10.5, 10.5, 30.0], "elements": "O O O O O Si Si O Si Si Si O Si Si O O O Si O Si Si O O Si Si Si O O O O O Si O O O O O O O O Si O O O Si O O O O O O O O Si O O O Si Si O Si Si Si O Si O Si O O O O O Hf O O O Hf O Hf O O O O O O O Hf O O O Hf Hf O O O O Hf O O O O O O Hf Hf O Hf O Hf O O Hf O O Hf Hf O O Hf O Hf O Hf O Hf O Hf O O Hf O Hf O O Hf O O O O O O O Hf Hf U O O O O O O O O O O O O La O La U U U O O La La O O O", "tags": "10101100000011110010110100110001001100111010000101011100101101001011011021122222121211221221222121211111111222211122211221121112221212122121121111111111111111111111111111", "positions_angstrom": [[6.074, 7.87, 12.031], [6.463, 9.793, 5.241], [7.671, 9.466, 15.448], [7.145, 3.904, 5.622], [5.758, 7.854, 14.62], [9.472, 0.813, 9.063], [5.062, 9.721, 6.079], [4.737, 3.018, 6.165], [2.286, 0.317, 6.159], [1.471, 7.931, 7.428], [6.609, 5.971, 8.514], [3.157, 4.156, 7.895], [1.6, 7.28, 10.316], [9.486, 7.128, 17.32], [1.036, 7.887, 8.957], [1.349, 1.964, 20.193], [5.326, 6.929, 8.14], [5.747, 4.28, 6.357], [2.463, 0.565, 9.656], [3.699, 2.698, 7.355], [1.421, 10.269, 10.636], [4.282, 1.465, 11.315], [3.79, 0.089, 5.523], [6.319, 2.547, 15.399], [8.681, 3.822, 6.19], [6.807, 9.943, 8.508], [-0.081, 10.295, 9.923], [10.024, 8.224, 16.237], [4.597, 8.189, 5.969], [6.177, 4.528, 7.908], [0.676, 4.201, 8.534], [3.535, 1.79, 9.944], [8.748, 3.639, 7.81], [8.982, 10.395, 5.302], [0.252, 6.12, 17.707], [6.664, 6.186, 10.1], [1.889, 9.407, 6.87], [8.011, 6.479, 7.794], [9.738, 2.269, 9.782], [7.832, 0.595, 9.111], [2.188, 4.409, 9.163], [4.516, 2.015, 8.574], [8.289, 0.6, 18.975], [9.978, 0.842, 7.518], [9.97, 1.032, 5.902], [5.452, 10.163, 7.618], [8.366, 7.775, 5.479], [2.606, 3.173, 10.144], [2.732, 6.909, 7.176], [2.069, 8.751, 10.924], [0.962, 0.732, 5.295], [9.134, 7.844, 18.711], [1.353, 0.541, 12.063], [0.167, 4.754, 18.647], [9.45, 2.54, 5.543], [2.49, 1.681, 7.032], [5.574, 5.6, 13.405], [7.912, 9.303, 5.82], [6.963, 7.686, 10.715], [6.573, 8.917, 9.745], [9.066, 6.73, 6.534], [5.265, 7.171, 13.224], [4.341, 6.862, 6.83], [4.889, 5.607, 5.925], [6.063, 9.157, 15.492], [9.337, 5.275, 5.852], [9.724, 3.748, 9.086], [8.522, 7.502, 11.095], [0.046, 7.358, 6.864], [2.409, 5.892, 9.856], [9.314, 4.856, 10.184], [7.828, 9.237, 7.454], [9.084, 9.191, 22.899], [0.785, 5.176, 20.098], [9.1, 2.195, 20.836], [-0.303, 0.441, 22.62], [6.416, 7.44, 23.99], [5.264, 2.191, 24.429], [3.825, 2.189, 22.91], [2.456, 9.182, 24.372], [3.28, 9.648, 18.236], [0.012, 5.691, 24.435], [9.113, 10.039, 12.869], [5.265, 5.694, 24.429], [2.733, 0.689, 15.797], [1.58, 2.249, 14.194], [6.416, 3.941, 23.995], [2.455, 5.685, 24.383], [6.317, 6.902, 18.86], [-0.302, 3.939, 22.623], [9.081, 2.191, 22.902], [2.84, 0.453, 19.922], [2.419, 0.439, 22.424], [4.945, 3.939, 22.614], [2.456, 2.181, 24.388], [3.664, 7.454, 13.018], [9.083, 5.691, 22.898], [3.825, 2.278, 20.686], [0.012, 2.188, 24.439], [1.128, 9.83, 20.002], [3.079, 3.72, 16.046], [3.652, 9.107, 20.689], [1.046, 8.226, 13.784], [4.322, 0.31, 17.009], [7.982, 3.772, 20.24], [8.508, 5.708, 20.71], [6.548, 5.512, 17.348], [4.946, 7.437, 22.604], [3.827, 5.687, 22.909], [2.422, 7.427, 22.424], [7.703, 2.194, 24.367], [7.823, 7.591, 20.227], [3.294, 1.704, 18.143], [3.922, 4.212, 18.78], [1.164, 7.436, 24.009], [1.163, 3.936, 24.015], [7.672, 3.941, 22.41], [6.285, 8.922, 20.349], [2.926, 5.459, 17.324], [7.672, 0.445, 22.41], [6.413, 0.441, 23.993], [5.034, 2.633, 14.377], [5.121, 2.591, 18.969], [7.703, 9.191, 24.36], [4.761, 8.411, 19.019], [1.466, 3.949, 18.069], [7.011, 0.32, 20.424], [2.42, 3.928, 22.431], [0.013, 9.188, 24.436], [3.829, 9.187, 22.901], [6.491, 2.325, 20.468], [1.165, 0.437, 24.011], [8.825, 9.354, 20.823], [-0.3, 7.441, 22.615], [2.505, 3.919, 20.286], [5.265, 9.191, 24.423], [7.704, 5.695, 24.362], [3.278, 7.018, 18.564], [7.674, 7.439, 22.408], [6.646, 4.04, 18.662], [4.756, 5.765, 16.486], [4.943, 0.441, 22.608], [-0.22, 0.777, 19.808], [4.515, 4.563, 14.762], [1.877, 6.436, 13.553], [8.245, 6.284, 16.75], [9.303, 3.958, 18.679], [0.248, 5.204, 13.475], [8.874, 7.135, 13.706], [5.857, 1.86, 16.89], [10.236, 0.289, 15.036], [3.339, 5.624, 20.89], [2.992, 4.865, 13.357], [6.46, 4.13, 15.759], [2.376, 6.285, 15.566], [0.253, 1.04, 17.831], [7.68, 1.927, 14.849], [3.42, 0.947, 13.315], [5.111, -0.108, 15.04], [1.674, 7.498, 20.246], [1.484, 2.199, 16.281], [9.569, 8.935, 14.343], [9.161, 5.723, 12.099], [-0.166, 2.942, 15.893], [0.65, 6.675, 11.477], [8.619, 0.884, 16.748], [9.97, 1.873, 13.263], [5.603, 9.053, 17.087], [8.669, 3.969, 12.561], [5.296, 0.455, 19.128]]}, "run_times": ["melt and quench of 2 cells with the learned potential PET-MAD, 64 runs (170 atoms): 2,102 to 7,234 s each on 4 vCPUs (AMD EPYC, Intel Xeon).", "r²SCAN relaxation, 128 runs (170 atoms): 391 to 4,549 s each on 16 vCPUs (AMD EPYC, Intel Xeon).", "HSE06 single point, 4 runs (170 atoms): 601 to 2,364 s each on 16 vCPUs (AMD EPYC, Intel Xeon)."]}